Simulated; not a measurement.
{"formula": "BiO(NO3)", "space_group": "Aem2", "property": "Seebeck coefficient against doping and temperature", "of": {"carriers": "electrons"}, "method": {"name": "Boltzmann equation at a constant relaxation time, on r²SCAN's bands with spin–orbit coupling and without rVV10", "program": "The DFT code and BoltzTraP2 26.3.1", "known_error": "In our only tests with gaps over 1 eV in r²SCAN, on three oxides and TiCoSb, whose gaps reach 2.2 eV, it fell short of all 14 measured coefficients, typically by a third. Our checks add no k-points between the lines that a note describes, so a value can occasionally be off by several times what they show, above all where many bands cross near an edge, as in a supercell."}, "notes": ["Each mass is that of one parabolic band with as many electrons and the same conductivity or Seebeck coefficient.", "While one sign of carrier conducts, the coefficient depends on how the relaxation time changes with energy, and not on its length. The second set of values has scattering in proportion to the density of states, which in doped crystals missed measurements by more, nearly always falling short, and sometimes had the wrong sign.", "The highest power factor is sought among the dopings of 10¹⁷ to 10²¹ per cm³ that give the coefficient the carriers' own sign, and leave the Fermi level within 0.5 eV of the gap.", "Doping only moves the Fermi level in the static crystal's bands, which is crude at 10²¹ per cm³. Phonon drag and polarons are left out, and whether the crystal can be so doped or so heated isn't calculated.", "The remaining notes are on the crystal's structure and ground state.", "Without spin–orbit coupling, a wide gap in r²SCAN+rVV10 of an oxide of Bi is typically within about 10% of the measured edge of absorption.", "With spin–orbit coupling a gap in r²SCAN+rVV10 is usually too narrow, so it needn't be nearer the real one than the gap without."], "caution": "Some of these results are doubtful; see the notes after them.", "values": {"net_doping_per_cm3": [1e+18, 1e+19, 1e+20, 1e+21], "seebeck_coefficient_microvolt_per_K": {"300 K": [-636, -438, -240, -53], "600 K": [-693, -494, -296, -105], "900 K": [-730, -532, -334, -142]}, "seebeck_coefficient_with_scattering_by_density_of_states_microvolt_per_K": {"300 K": [-630, -433, -240, -43], "600 K": [-683, -484, -285, -77], "900 K": [-708, -510, -310, -108]}, "seebeck_coefficient_by_axis_microvolt_per_K": {"a": {"300 K": [-562, -364, -161, 0], "600 K": [-616, -417, -219, -73], "900 K": [-671, -473, -277, -125]}, "b": {"300 K": [-638, -439, -242, -50], "600 K": [-689, -491, -292, -95], "900 K": [-721, -523, -324, -128]}, "c": {"300 K": [-641, -442, -244, -70], "600 K": [-717, -518, -321, -146], "900 K": [-771, -572, -375, -187]}}, "conductivity_over_relaxation_time_1e18_per_ohm_m_s": {"300 K": [0.018, 0.18, 1.8, 17], "600 K": [0.017, 0.17, 1.7, 16], "900 K": [0.016, 0.16, 1.6, 15]}, "conductivity_over_relaxation_time_by_axis_1e18_per_ohm_m_s": {"a": {"300 K": [0.0017, 0.017, 0.15, 0.3], "600 K": [0.00089, 0.0088, 0.08, 0.36], "900 K": [0.0006, 0.006, 0.057, 0.37]}, "b": {"300 K": [0.044, 0.44, 4.4, 42], "600 K": [0.043, 0.43, 4.2, 38], "900 K": [0.039, 0.39, 3.9, 35]}, "c": {"300 K": [0.0081, 0.081, 0.82, 8.4], "600 K": [0.0086, 0.086, 0.86, 9.5], "900 K": [0.0094, 0.094, 0.95, 10]}}, "fermi_level_above_the_conduction_band_bottom_eV": {"300 K": [-0.13, -0.07, -0.01, 0.12], "600 K": [-0.31, -0.19, -0.06, 0.11], "900 K": [-0.5, -0.32, -0.14, 0.09]}, "conductivity_mass_in_electron_masses": {"300 K": [1.6, 1.6, 1.6, 1.7], "600 K": [1.6, 1.6, 1.6, 1.8], "900 K": [1.7, 1.7, 1.7, 1.9]}, "seebeck_mass_in_electron_masses": {"300 K": [3.0, 3.0, 2.9, 1.8], "600 K": [2.3, 2.3, 2.3, 1.9], "900 K": [2.1, 2.1, 2.1, 1.9]}, "highest_power_factor_over_relaxation_time_1e10_W_per_m_K2_s": {"300 K": 12, "600 K": 21, "900 K": 31}, "doping_at_that_power_factor_per_cm3": {"300 K": 2e+20, "600 K": 4e+20, "900 K": 7e+20}, "seebeck_coefficient_at_that_power_factor_microvolt_per_K": {"300 K": -171, "600 K": -174, "900 K": -169}, "gap_of_these_bands_eV": 2.87}, "structure": {"cell": {"a": 9.434, "b": 5.762, "c": 5.763}, "sites": [["Bi", "4c", 0.1285, 0.25, 0], ["N", "4c", 0.3586, 0.25, 0.3599], ["O", "4a", 0, 0, 0.2079], ["O", "4c", 0.4629, 0.25, 0.4771], ["O", "8d", 0.2975, 0.0626, 0.2906]], "relaxed_in": "r²SCAN+rVV10", "starting_structure": "a calculated one, made by putting other elements into a structure from the Materials Project or the Crystallography Open Database and relaxing it with the learned potential PET-OMat"}, "ground_state": {"method": "r²SCAN+rVV10", "program": "dft", "energy_above_hull_meV_per_atom": 43, "magnetic_order": "none"}, "notes_on_the_results": {"notes": ["The bands have a gap of 2.87 eV, against a gap of 3.36 eV without spin–orbit coupling.", "Within 0.3 eV of their bottom, the conduction bands have minima at a point near k = (0.5, 0.04, 0.1) (one valley, in one spin–orbit branch), at a point near k = (0.5, 0, 0.15) (2 valleys, in one spin–orbit branch, 0.01 eV higher), at a point near k = (0.5, 0.54, 0) (2 valleys, in one spin–orbit branch, 0.17 eV higher) and at a point near k = (0.5, 0.58, 0) (2 valleys, in one spin–orbit branch, 0.23 eV higher). Here k is in the reciprocal axes of the conventional cell. Valleys with a barrier of under 15 meV between them count as one. Where the coupling parts the spins, a valley that is named for a point may lie beside it. Where two bands cross, the interpolation can make the crossing look like a valley.", "The sums count the calculated bands' states within 1.2 eV of the band edges, with BoltzTraP2's limit on the Fermi function's argument (fd._FD_XMAX) set to 60. For the second set, our script finds the mean squared velocity at each energy in bins of 0.005 meV, on up to eight randomly shifted k-meshes.", "BoltzTraP2 interpolated the bands from 1,296 k-points that symmetry leaves distinct, and misses further points near the edges by about 1 meV. The crystal's lattice planes lie up to 9.4 Å apart, so each k-point near a band edge was put on a line of 16 across the zone, at right angles to those planes. As a check, the sums were repeated with lines of half as many, and with a Fourier series that is smoother from one line to the next, each time with other random shifts. That changes the given tables of Seebeck coefficients and conductivities by 1% or less, with a coefficient's size taken as at least 86 μV/K and at most 500.", "The values without an axis are for grains of all orientations side by side. It can conduct under 5% as well along a as it does at best, so the coefficient there is of little use.", "The remaining notes are on the crystal's structure and ground state.", "The crystal lies 43 meV per atom above another structure of this formula, one built by analogy with a form of YNO₄, in space group Pcca."]}, "run_times": {"this_property": ["r²SCAN single point, 2 runs (12 atoms): 11 s (64 k-points) and 21 s (256 k-points) on 4 vCPUs (AMD EPYC).", "r²SCAN single point with band energies, 3 runs (12 atoms, 64 k-points): from 12 s (bands at 20 k-points) to 23 s (bands at 80 k-points) on 4 vCPUs (AMD EPYC), summing to 48 s.", "r²SCAN+SOC single point with band energies, 3 runs (12 atoms, 64 k-points): from 25 s (bands at 62 k-points) to 41 s (bands at 233 k-points) on 16 vCPUs, summing to 99 s.", "r²SCAN+SOC single point with band energies, 4 runs (12 atoms, 64 k-points): from 83 s (bands at 219 k-points) to 2.1 min (bands at 220 k-points) on 16 vCPUs (Intel Xeon), summing to 7.3 min.", "BoltzTraP2, band interpolation and Boltzmann transport, 3 runs (12 atoms, 20 bands): from 31 s to 44 s (both of those: 1,296 irreducible k-points) on 4 vCPUs (AMD EPYC), summing to 1.9 min.", "BoltzTraP2, band interpolation and search for valleys (12 atoms, 20 bands, 424 irreducible k-points): 4 s on 4 vCPUs (AMD EPYC).", "Together these used 2.6 vCPU-hours."]}}